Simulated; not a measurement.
{"formula": "TlSnBr3", "space_group": "R3c", "property": "relaxed structure and formation energy", "method": {"name": "r²SCAN+rVV10", "program": "our DFT code"}, "notes": ["The values with spin–orbit coupling rest on a further run, with no atom moved. All the others leave it out. In our tests on six compounds, our DFT code and VASP differed by 0.01 eV per atom on average in the coupling's effect on the formation energy.", "The hull is built from a list of measured and predicted phases of these elements, in the same method. Most of those were relaxed by a learned potential and then loosely by DFT, which in a few left the potential's cell as it was.", "Without spin–orbit coupling, which lowers free atoms of Tl, Pb, Bi and Po, the cohesive energy is too high.", "The formation energy is relative to hcp Tl, grey Sn and solid Br₂.", "Without spin–orbit coupling, the gap in r²SCAN+rVV10 of a halide of Tl or Pb is typically about 10% too narrow.", "With spin–orbit coupling a gap in r²SCAN+rVV10 is usually too narrow, so it needn't be nearer the real one than the gap without."], "caution": "Some of these results are doubtful; see the notes after them.", "values": {"formation_energy_eV_per_atom": -0.855, "energy_above_hull_meV_per_atom": 44, "cohesive_energy_eV_per_atom": 2.91, "band_gap_eV": 2.96, "gap_is_direct": false, "least_direct_gap_eV": 3.19, "density_g_per_cm3": 5.44, "volume_Å3_per_atom": 34.37, "magnetic_order": "none", "formation_energy_with_spin_orbit_eV_per_atom": -0.813, "band_gap_with_spin_orbit_eV": 2.77, "least_direct_gap_with_spin_orbit_eV": 2.92, "dimensions_of_bonding": 3, "is_polar": true, "nearest_neighbours_Å": {"Sn–Br": 2.76, "Tl–Br": 3.33}, "neighbours": {"Tl": "6 Br (3 at 3.33 and 3 at 3.37 Å)", "Sn": "6 Br (3 at 2.76 and 3 at 3.23 Å)", "Br": "2 Sn at 2.76 and 3.23 Å and 2 Tl at 3.33 and 3.37 Å"}, "lowest_mixture_of_other_formulas": [{"formula": "TlSn2Br5", "space_group": "I4/mcm", "share_of_atoms": 0.64, "formation_energy_eV_per_atom": -0.884, "structure_is_from": "the Materials Project"}, {"formula": "Tl3SnBr5", "space_group": "P2_12_12_1", "share_of_atoms": 0.36, "formation_energy_eV_per_atom": -0.927, "structure_is_by_analogy": true}], "energy_above_that_mixture_meV_per_atom": 44}, "structure": {"cell": {"a": 8.468, "c": 16.605}, "sites": [["Tl", "6a", 0, 0, 0], ["Sn", "6a", 0, 0, 0.2526], ["Br", "18b", 0.0861, 0.3933, 0.3197]], "relaxed_in": "r²SCAN+rVV10", "before_relaxation": {"source": "a calculated one from the Alexandria database", "space_group": "R3c", "cell": {"a": 8.15, "c": 20.361}, "sites": [["Tl", "6a", 0, 0, 0], ["Sn", "6a", 0, 0, 0.207], ["Br", "18b", 0.0821, 0.3596, 0.2896]]}}, "notes_on_the_results": {"notes": ["DFT reaches this structure both by itself and after a learned potential has taken the relaxation's first steps. No distortion of lower symmetry was looked for, except any that an order of spins or orbitals brings, so the crystal may be unstable against one.", "The crystal's relaxation moved far from the starting structure.", "Through its 6 Br, Tl shares a face with 1 Sn, edges with 3 Sn, and corners with 6 Tl (Tl–Br–Tl 114°) and 3 Sn. Through its 6 Br, Sn shares a face with 1 Tl, edges with 3 Tl, and corners with 3 Tl and 6 Sn (Sn–Br–Sn 139°).", "Another structure of this formula, one built by analogy with a form of TlSnI₃, in space group Cmcm, lies 26 meV per atom below the crystal. That structure has a formation energy of −0.881 eV per atom and 32.9 Å³ per atom, and is listed with 10 atoms in its primitive cell. On its own mesh of k-points, that structure's gap is 1.9 eV in r²SCAN+rVV10.", "No moments survive from a start with parallel spins.", "The band gap is indirect, from Γ to a point near k = (0, 0.61, 0.52). The least direct gap lies at Γ. Here k is in the reciprocal axes of the conventional cell."], "on_the_method": {"known_error": "On compounds with a large volume per atom in our tests, it missed measured formation enthalpies by 0.06 eV per atom and volumes by 1.7% on average. Its competing phases and elements may have used any of our builds. Put on one zero, their energies agreed within 0.13 meV per atom in nine of ten, but about one magnetic run in fifty ended in another state."}}, "run_times": {"relaxation_and_ground_state": ["The learned potential PET-MAD, first guess at the structure, which DFT may not use (10 atoms): 9 s on 4 vCPUs (AMD EPYC).", "Our DFT code, r²SCAN+rVV10 single point, 3 runs (10 atoms, 3×3×3 k-mesh): from 8 s to 15 s (spin-polarised) on 4 vCPUs (Intel Xeon), summing to 37 s.", "Our DFT code, r²SCAN+rVV10 relaxation, 4 runs (10 atoms): from 8 s (3×3×3 k-mesh, 2 steps) to 28 s (3×3×3 k-mesh, 10 steps) on 4 vCPUs (Intel Xeon), summing to 78 s.", "Our DFT code, r²SCAN+rVV10 relaxation (10 atoms, 5×5×5 k-mesh, 2 steps): 5 s on 16 vCPUs (Intel Xeon).", "Our DFT code, r²SCAN+rVV10 single point with band energies (10 atoms, 3×3×3 k-mesh, bands at 43 k-points): 5 s on 16 vCPUs (Intel Xeon).", "Our DFT code, r²SCAN+rVV10 single point with band energies, 2 runs (10 atoms, 3×3×3 k-mesh): 13 s (bands at 11 k-points) and 19 s (bands at 21 k-points) on 4 vCPUs (Intel Xeon).", "Our DFT code, r²SCAN+rVV10+SOC single point with band energies, 2 runs (10 atoms, 3×3×3 k-mesh): 6 s (with a search for the band edges over many further k-points) and 9 s (bands at 10 k-points) on 16 vCPUs.", "Together these used 17 vCPU-minutes."]}}